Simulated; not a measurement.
{"formula": "Ba2Sr2Fe4O11", "space_group": "Cmmm", "property": "Bader charges", "method": {"name": "r²SCAN+U (U = 2.5 eV on Fe), with Bader's analysis of the density", "program": "our DFT code", "known_error": "In our tests on over 100 crystals, our DFT code's and VASP's mean charges of an element differed by 0.01 e in the median, and by about 0.3 e at most, in perchlorates, where our DFT code's match a calculation with all the electrons."}, "notes": ["Sites are numbered by element in the order of the structure's list, and are given only where an element's atoms differ by 0.05 e or more.", "A Bader charge is not an oxidation state: in a salt it's usually smaller, and in an alloy it also counts how the atoms share the space.", "Our own script averages the atoms' charges, and gives any maximum of the density on a bond between two like atoms of a non-metal or metalloid to those atoms.", "Electrons between the atoms, as in an electride, count as an atom's unless the density has a maximum there.", "The remaining notes are on the crystal's structure and ground state.", "r²SCAN+U can choose the wrong magnetic order, or give one to a crystal that really has none."], "caution": "The crystal's structure or ground state is in some doubt; see the notes after the results.", "structure": {"cell": {"a": 7.928, "b": 15.663, "c": 3.902}, "sites": [["Ba", "4e", 0.25, 0.25, 0], ["Sr", "4g", 0.2653, 0, 0], ["Fe", "4j", 0, 0.1295, 0.5], ["Fe", "4j", 0, 0.3776, 0.5], ["O", "2c", 0.5, 0, 0.5], ["O", "4i", 0, 0.1066, 0], ["O", "4i", 0, 0.3788, 0], ["O", "4j", 0, 0.2522, 0.5], ["O", "8q", 0.236, 0.1142, 0.5]], "relaxed_in": "r²SCAN+U (U = 2.5 eV on Fe)", "starting_structure": "a guess, made by putting other elements into another crystal's structure, and relaxing or resizing it with learned potentials"}, "values": {"mean_charges_e": {"Ba": 1.57, "Sr": 1.62, "Fe": 1.87, "O": -1.26}, "charges_of_unlike_sites_e": {"Fe1": 1.82, "Fe2": 1.93, "O1": -1.22, "O2": -1.26, "O3": -1.26, "O4": -1.28, "O5": -1.26}, "mean_basin_volumes_Å3": {"Ba": 20.6, "Sr": 15.5, "Fe": 8.0, "O": 12.6}}, "ground_state": {"method": "r²SCAN+U", "program": "our DFT code", "energy_above_hull_meV_per_atom": 12, "magnetic_order": "antiferromagnetic"}, "notes_on_the_results": {"notes": ["The remaining notes are on the crystal's structure and ground state.", "The crystal comes out as a metal with its U, which suits insulators: a U favours moments, and an order of charges or orbitals that would open a gap can be missed."]}, "run_times": {"this_property": ["Our DFT code, r²SCAN+U single point with Bader charges (38 atoms, 240 k-points, spin-polarised): 99 s on 16 vCPUs (AMD EPYC)."]}}